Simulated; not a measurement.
{"formula": "Cs2ZrBi2", "space_group": "Ibam", "property": "Bader charges", "method": {"name": "r²SCAN+rVV10, with Bader's analysis of the density", "program": "our DFT code", "known_error": "In our tests on over 100 crystals, our DFT code's and VASP's mean charges of an element differed by 0.01 e in the median, and by about 0.3 e at most, in perchlorates, where our DFT code's match a calculation with all the electrons."}, "notes": ["A Bader charge is not an oxidation state: in a salt it's usually smaller, and in an alloy it also counts how the atoms share the space.", "Our own script averages the atoms' charges, and gives any maximum of the density on a bond between two like atoms of a non-metal or metalloid to those atoms.", "The values leave out spin–orbit coupling.", "The remaining notes are on the crystal's structure and ground state.", "The ground state's two gaps alone don't show whether spin–orbit coupling has inverted the bands.", "Without spin–orbit coupling, the gap in r²SCAN+rVV10 of a compound of Pb, Bi or Po can be far wider than the real one, as it is in PbTe and Bi₂Te₃."], "values": {"mean_charges_e": {"Cs": 0.72, "Zr": 1.44, "Bi": -1.44}, "mean_basin_volumes_Å3": {"Cs": 45.4, "Zr": 20.1, "Bi": 64.4}}, "structure": {"cell": {"a": 8.314, "b": 15.693, "c": 7.432}, "sites": [["Cs", "8j", 0.1517, 0.3493, 0], ["Zr", "4a", 0, 0, 0.25], ["Bi", "8j", 0.1839, 0.1016, 0]], "relaxed_in": "r²SCAN+rVV10", "starting_structure": "a calculated one from the Alexandria database"}, "ground_state": {"method": "r²SCAN+rVV10", "program": "our DFT code", "energy_above_hull_meV_per_atom": 17, "magnetic_order": "none"}, "run_times": {"this_property": ["Our DFT code, r²SCAN+rVV10 single point with Bader charges (10 atoms, 75 k-points): 72 s on 4 vCPUs (Intel Xeon)."]}}